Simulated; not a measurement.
{"formula": "RaCrF6", "space_group": "C2/m", "property": "magnetic ordering temperature, exchange couplings and magnons", "method": {"name": "r²SCAN+U (U = 1 eV on Cr) fit to collinear orders' energies, with a classical Monte Carlo", "program": "The DFT code and UppASD 6.0.2", "known_error": "On oxides and fluorides with a U it was mostly too low, and came within a quarter of the measured ordering temperature for 7 of 9 in our first test but only 1 of 11 in a second, where it gave 0.1 to 2 times the measured one, and it was far too high for a ferromagnetic iodide."}, "notes": ["These values belong to the calculated collinear order, which may well not be the real one, and another order would have others.", "The couplings are from the energies of collinear orders, with the relaxed crystal held. 20 runs were made, in cells of up to 32 atoms. The k-meshes have 18 to 48 points.", "The Curie–Weiss temperature is much rougher than an ordering temperature, and can have the wrong sign where couplings compete.", "A coupling's neighbours are the number of such pairs that an atom of its first site has, on average.", "With the same couplings, quantum spins S would have mean-field and Curie–Weiss temperatures (S + 1)/S times as large as these classical ones.", "With a U the couplings and magnons may still be too strong. Classical spins order too low, which can hide that in the temperature.", "The values leave out spin–orbit coupling.", "The remaining notes are on the crystal's structure and ground state.", "Nearly all the compounds of Ra from which the hull is built are copies of like elements' compounds, so a missing competing phase is likelier than usual.", "In our tests on five chlorides and bromides, the gap in r²SCAN with a U was up to 1.5 eV too narrow. We have tested no fluoride, whose gap may be several eV too narrow.", "r²SCAN+U can choose the wrong magnetic order, or give one to a crystal that really has none.", "With a U, an order of the d orbitals can distort a crystal far more than it really does."], "caution": "The crystal's structure or ground state is in some doubt; see the notes after the results.", "structure": {"cell": {"a": 6.558, "b": 7.557, "c": 4.868, "beta": 102.45}, "sites": [["Ra", "2a", 0, 0, 0], ["Cr", "2d", 0, 0.5, 0.5], ["F", "4i", 0.2341, 0, 0.5771], ["F", "8j", 0.0913, 0.3325, 0.7642]], "relaxed_in": "r²SCAN+U (U = 1 eV on Cr)", "starting_structure": "a guess, made by putting other elements into another crystal's structure, with its cell estimated from like compounds, by learned potentials and a fit to DFT's volumes"}, "values": {"curie_temperature_K": 3.3, "mean_field_temperature_K": 4.5, "curie_weiss_temperature_K": 4.5, "model_keeps_the_order": true, "magnon_bandwidth_meV": 2.2, "spin_wave_stiffness_meV_Å2": 4.7, "exchange_stiffness_pJ_per_m": 0.03, "mean_spins_with_what_they_induce_μB": {"Cr": 2.0}, "chief_couplings": [{"pair": "Cr–Cr", "distance_Å": 4.87, "neighbours": 2, "J_meV": 0.23}, {"pair": "Cr–Cr", "distance_Å": 5.0, "neighbours": 4, "J_meV": 0.16}, {"pair": "Cr–Cr", "distance_Å": 6.47, "neighbours": 4, "J_meV": 0.01}, {"pair": "Cr–Cr", "distance_Å": 6.56, "neighbours": 2, "J_meV": 0.01}, {"pair": "Cr–Cr", "distance_Å": 7.28, "neighbours": 2, "J_meV": -0.01}]}, "ground_state": {"method": "r²SCAN+U", "program": "dft", "energy_above_hull_meV_per_atom": 0, "magnetic_order": "ferromagnetic", "kind_of_order_is_decided_in_this_method": false}, "notes_on_the_results": {"notes": ["They are fitted to E = −Σ J e·e over pairs of unit vectors, so a positive J favours parallel spins. There are 7 couplings, out to 7.6 Å, which take in those of longer bonds. Of the couplings, 2 are too small to tell from none, and taken as none. The fit misses the energies by 0.00 meV per spin, where those energies span 1.1 meV per spin.", "All of one atom's couplings add up to: Cr +1.16 meV.", "In the model this order is stable against every small turn, so no spiral, canting or other order lies lower.", "The magnons are from linear spin-wave theory without anisotropy. Their stiffness is the geometric mean of three principal values that run from 3.5 to 6.2 meV Å².", "The remaining notes are on the crystal's structure and ground state.", "The crystal's relaxation began in space group R-3m with 8 atoms in the primitive cell, and didn't keep that symmetry.", "The magnetic order is undecided, since the lowest states are too close to rank with confidence.", "The gap depends on the order: in r²SCAN+U and on the same k-points, another state, with opposed spins and no net moment, has a gap that is 0.09 eV wider."]}, "run_times": {"this_property": ["r²SCAN+U single point, 6 runs (16 atoms, spin-polarised): from 82 s (36 k-points) to 2.1 min (40 k-points) on 4 vCPUs (Intel Xeon), summing to 10 min.", "r²SCAN+U single point, 14 runs (spin-polarised): from 13 s (16 atoms, 40 k-points) to 68 s (32 atoms, 24 k-points) on 16 vCPUs, summing to 10 min.", "UppASD, classical Heisenberg Monte Carlo temperature scan with the model's ground state and spin waves (1 spin and 7 couplings per cell, supercells of some thousands of spins): 14 s on 16 vCPUs (Intel Xeon).", "Together these used 3.5 vCPU-hours."]}}